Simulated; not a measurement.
{"formula": "CaMgIn5", "space_group": "P4/mmm", "property": "electric field gradients and quadrupole couplings", "method": {"name": "r²SCAN", "program": "dft", "known_error": "In our tests on 74 crystals, 83 quadrupole couplings of various elements lay typically 10% from the measured ones, and within 25% four times in five, though small ones can be far off."}, "notes": ["The gradients are for atoms at rest. Vzz is the tensor's principal value of largest size. A coupling is the size of eQVzz/h, for the isotope's tabulated quadrupole moment Q (Stone, IAEA, INDC(NDS)-0833, 2021). A site's number counts its element's sites in the structure's order.", "Spin–orbit coupling is left out, which can move the gradients at and beside In. In our tests it moved some heavy elements' by next to nothing, and Bi's in Bi₂Se₃ by over half."], "caution": "Some of these results are doubtful; see the notes after them.", "values": {"sites": {"Ca": {"Vzz_1e21_V_per_m2": -0.69, "asymmetry": 0.0, "isotope": "43Ca", "quadrupole_coupling_size_MHz": 0.679, "highest_NQR_line_MHz": 0.145}, "Mg": {"Vzz_1e21_V_per_m2": -0.2, "asymmetry": 0.0, "isotope": "25Mg", "quadrupole_coupling_size_MHz": 0.969, "highest_NQR_line_MHz": 0.291}, "In1": {"Vzz_1e21_V_per_m2": 6.57, "asymmetry": 0.0, "Vzz_axis": "along c", "isotope": "115In", "quadrupole_coupling_size_MHz": 123, "highest_NQR_line_MHz": 20.4}, "In2": {"Vzz_1e21_V_per_m2": 10.7, "asymmetry": 0.42, "Vzz_axis": "at right angles to c", "isotope": "115In", "quadrupole_coupling_size_MHz": 199, "highest_NQR_line_MHz": 32.7}}}, "structure": {"cell": {"a": 4.934, "c": 7.544}, "sites": [["Ca", "1a", 0, 0, 0], ["Mg", "1b", 0, 0, 0.5], ["In", "1c", 0.5, 0.5, 0], ["In", "4i", 0, 0.5, 0.2857]], "relaxed_in": "r²SCAN", "starting_structure": "a calculated one from the Alexandria database"}, "ground_state": {"method": "r²SCAN", "program": "dft", "energy_above_hull_meV_per_atom": 51, "magnetic_order": "none"}, "notes_on_the_results": {"notes": ["By Löwdin's projections, In1's p orbital along the axis of Vzz holds 0.59 electrons, and the two across it 0.71 each on average; In2's p orbital along the axis of Vzz holds 0.55 electrons, and the two across it 0.78 each on average. These counts move charge from anions to cations, so they compare only between sites with like neighbours, and to about 0.03 electron. In our tests such counts followed large changes of a gradient, but not always those of about 10%.", "At Ca and Mg, a coarser mesh of k-points may change the gradient by up to a quarter, or by 0.04 × 10²¹ V/m² where it is small."]}, "run_times": {"this_property": ["r²SCAN single point with electric field gradients (7 atoms, 2,268 k-points): 11 s on 16 vCPUs (Intel Xeon).", "r²SCAN single point with electric field gradients (7 atoms, 972 k-points): 24 s on 4 vCPUs (Intel Xeon).", "r²SCAN single point (7 atoms, 490 k-points): 32 s on 4 vCPUs (Intel Xeon).", "Together these used 6.7 vCPU-minutes."]}}